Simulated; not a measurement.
{"formula": "SnV2O7", "space_group": "Pa-3", "property": "effective masses", "method": {"name": "r²SCAN without spin–orbit coupling or phonons, as the bare bands' conductivity masses, averaged over each edge's carriers at 300 K", "program": "The DFT code and BoltzTraP2 26.3.1", "known_error": "We have no test on bands as narrow as its holes', whose masses depend strongly on the functional, and whose real carriers often hop as small polarons, while in our tests the electrons' masses of 12 semiconductors were 8% off HSE06's."}, "notes": ["The distance to the next band is the least at one k-point, among the states within 0.1 eV of the edge.", "The remaining notes are on the crystal's structure and ground state.", "In our tests on thirteen oxides of pentavalent V, the gap in r²SCAN was from 13% narrower than the measured one to 30% wider, and more often wider."], "structure": {"cell": {"a": 8.77}, "sites": [["Sn", "4a", 0, 0, 0], ["V", "8c", 0.3839, 0.3839, 0.3839], ["O", "4b", 0.5, 0.5, 0.5], ["O", "24d", 0.0616, 0.7011, 0.4033]], "relaxed_in": "r²SCAN", "starting_structure": "a calculated one from the Materials Project"}, "values": {"electron_mass_mₑ": 2.0, "electron_density_of_states_mass_mₑ": 4.2, "effective_density_of_conduction_states_at_300_K_per_cm3": 2.2e+20, "conduction_bottom_at": "Γ", "distance_to_the_next_conduction_band_eV": 0.0, "hole_mass_mₑ": 4.5, "hole_density_of_states_mass_mₑ": 8.4, "effective_density_of_valence_states_at_300_K_per_cm3": 6.1e+20, "valence_top_at": "Γ", "distance_to_the_next_valence_band_eV": 0.0}, "ground_state": {"method": "r²SCAN", "program": "dft", "energy_above_hull_meV_per_atom": 0, "magnetic_order": "none"}, "notes_on_the_results": {"notes": ["Three bands meet at the conduction bottom.", "Three bands meet at the valence top."]}, "run_times": {"this_property": ["r²SCAN single point with band energies, 5 runs (40 atoms, 3×3×3 k-mesh): from 14 s (bands at 11 k-points) to 78 s (bands at 320 k-points) on 16 vCPUs (AMD EPYC), summing to 3.9 min.", "BoltzTraP2, band interpolation and Boltzmann transport (40 atoms, 22 bands, 198 irreducible k-points): 7 s on 4 vCPUs (AMD EPYC).", "Together these used 63 vCPU-minutes."]}}